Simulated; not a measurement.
{"formula": "TiTaCrRh", "space_group": "F-43m", "property": "plasma frequency and Fermi velocity", "method": {"name": "r²SCAN", "program": "The DFT code and BoltzTraP2 26.3.1", "known_error": "In our tests on 28 metals, its plasma frequencies missed the measured ones by 13% in the median and were mostly too high, most of all in the magnets Fe and FeSn, at 1.7 and 2.6 times the measured."}, "notes": ["BoltzTraP2 interpolated the bands from 1903 irreducible k-points. The sums over the Fermi surface are at 300 K, without spin–orbit coupling. The plasma frequency is Drude's, unscreened. All electrons are taken to have one mean free path λ, which isn't calculated. Correlations that make electrons heavier are left out.", "The remaining notes are on the crystal's structure and ground state.", "r²SCAN puts the magnetic metals Cr, Fe and Co too low in energy beside many of their compounds, so one that has been made can seem unstable, most of all where that element is among its competing phases."], "values": {"plasma_frequency_eV": 2.93, "rms_fermi_velocity_1e5_m_per_s": 4.15, "resistivity_times_mean_free_path_1e-16_ohm_m2": 26.0}, "structure": {"cell": {"a": 6.171}, "sites": [["Ti", "4a", 0, 0, 0], ["Ta", "4b", 0.5, 0.5, 0.5], ["Cr", "4c", 0.25, 0.25, 0.25], ["Rh", "4d", 0.75, 0.75, 0.75]], "relaxed_in": "r²SCAN", "starting_structure": "a calculated one from the Alexandria database"}, "ground_state": {"method": "r²SCAN", "program": "dft", "energy_above_hull_meV_per_atom": 95, "magnetic_order": "none"}, "notes_on_the_results": {"notes": ["On their own k-mesh, these sums have 0.28 states per eV and atom at the Fermi level."]}, "run_times": {"this_property": ["r²SCAN single point with band energies, 8 runs (4 atoms, 9×9×9 k-mesh): from 9 s (bands at 56 k-points) to 28 s (bands at 320 k-points) on 4 vCPUs (Intel Xeon), summing to 2.6 min.", "r²SCAN single point with band energies (4 atoms, 9×9×9 k-mesh, bands at 1,903 k-points): 20 s on 16 vCPUs (Intel Xeon).", "BoltzTraP2, band interpolation and Boltzmann transport, 5 runs (4 atoms, 4 bands): from 7 s (120 irreducible k-points) to 58 s (1,903 irreducible k-points) on 4 vCPUs (AMD EPYC), summing to 94 s.", "Together these used 22 vCPU-minutes."]}}